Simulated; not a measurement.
{"formula": "ScCoRuIn", "space_group": "F-43m", "property": "optical response and colour of a metal", "method": {"name": "r²SCAN", "program": "dft", "known_error": "In our tests on 21 metals, its reflectance near 633 nm missed the measured one by 4 percentage points in the median, but by 19 to 28 in copper, TiN and AuAl₂, and in an earlier test by 38 in VN."}, "notes": ["The spectrum is that of independent particles, without local fields or spin–orbit coupling. The free electrons' damping isn't calculated, but taken as 0.1 eV. The transitions between bands are smeared by 0.1 eV, and their lifetimes, which would smooth peaks and dips, are left out.", "A reflectance is a flat surface's at normal incidence, and the colour is that of its mirror reflection in daylight. They and ε are means over polarisations. The film is free-standing and has that mean ε, and the sunlight is AM1.5G. The sphere is far smaller than the wavelength, and a value for a range is a mean over photon energy. The dip is the lowest clear local minimum from 390 to 750 nm, and its place is only rough.", "These are the figures of the magnetic order that is given, and can change much with that order. The plasma energy and colour can be far off if the moments are false. Its magnetic order, with its orbitals, has less symmetry than the structure, and so adds to any difference between polarisations. Domains, or warmth, would average that part out.", "The lowest plasmon is taken as the first energy at which ε₁ rises through zero with an ε₂ under 2, or under 5 if that zero is sharp. The strongest peak of energy loss can lie far higher. Over 8 eV ε₁ often grazes zero, so the plasmon can be many eV wide, and another zero could have counted. Its energy hasn't been tested against measurement.", "The remaining notes are on the crystal's structure and ground state.", "r²SCAN puts the magnetic metals Cr, Fe and Co too low in energy beside many of their compounds, so one that has been made can seem unstable, most of all where that element is among its competing phases.", "r²SCAN can give a metal moments that are too large, or that the real one lacks, and can choose the wrong order."], "caution": "The crystal's structure or ground state is in some doubt; see the notes after the results.", "values": {"unscreened_plasma_energy_of_free_electrons_eV": 2.79, "polarisation_of_plasmon_and_onset": "in the direction in which the crystal conducts best", "lowest_plasmon_eV": 13.53, "interband_onset_eV": null, "reflectance_percent": {"450 nm": 37, "550 nm": 55, "633 nm": 47, "650 nm": 49}, "permittivity_at_633_nm": {"ε1": 2.1, "ε2": 15}, "dip_in_reflectance": {"wavelength_nm": 460, "reflectance_percent": 37}, "interband_ε2": {"0.5 eV": 49, "0.75 eV": 38, "1 eV": 42, "1.25 eV": 53, "1.5 eV": 29, "2 eV": 16, "3 eV": 13, "5 eV": 7.7}, "colour_CIELAB": {"L*": 76, "a*": -7, "b*": 13, "C*": 15}, "sunlight_absorbed_by_an_opaque_piece_percent": 44, "daylight_through_a_10_nm_film_percent": 28, "width_of_hyperbolic_range_eV": null, "absorption_of_a_small_sphere_in_water_um2_per_um3": {"400 to 700 nm": 16, "700 to 1350 nm": 4.5}, "mean_interband_ε2_from_800_to_2500_nm": 42}, "structure": {"cell": {"a": 6.352}, "sites": [["Sc", "4a", 0, 0, 0], ["Co", "4c", 0.25, 0.25, 0.25], ["Ru", "4d", 0.75, 0.75, 0.75], ["In", "4b", 0.5, 0.5, 0.5]], "relaxed_in": "r²SCAN", "starting_structure": "a calculated one from the Open Quantum Materials Database"}, "ground_state": {"method": "r²SCAN", "program": "dft", "energy_above_hull_meV_per_atom": 119, "magnetic_order": "antiferromagnetic"}, "notes_on_the_results": {"notes": ["The free electrons' plasma energy is 2.79 eV (3.2 at 38° from b, 3.2 at 37° from c and 1.9 at 55° from c). The plasmon is given for light polarised in the direction in which the crystal conducts best. That polarisation's ε₁ first rises through zero at 0.53 eV, but with an ε₂ of 52 that is too damped to count as a plasmon. The lowest zero that is sharp, or has little loss, is the plasmon at 13.53 eV.", "Up to 8 eV, the mean ε₂ of the transitions between bands has local peaks of 55 at 1.2 eV and 19 at 4.0 eV. For light polarised in the direction in which the crystal conducts best, the ε₂ of the transitions between bands is already over 1 at 0.3 eV, the lowest energy that is looked at, so no onset is given. A clear window, in which it stays under 1 just above the plasmon, is looked for only where the plasmon lies under 5 eV.", "Between 0.5 and 5 eV, a small sphere of it in water absorbs with its most prominent peak at 2.58 eV, where its cross-section for each volume is 22 μm² per μm³ and ε is −0.28 + 11i for the polarisation that absorbs most. By 5 eV that cross-section has risen further, to 68. The sphere's plasmon needs ε₁ near −3.5 and a small ε₂.", "From 0.3 eV, the lowest energy that is looked at, to 0.52 eV, ε₁ is negative for one polarisation and positive for another, and that is the widest of several such stretches. But to count as hyperbolic it has to be larger in size than ε₂ in both, and no such range is 0.05 eV wide. Within that stretch it comes nearest at 0.30 eV, where ε is −38 + 93i at 38° from a and 34 + 68i at 55° from a.", "The order of its spins splits polarisations that the structure makes alike, so its contrast between polarisations and any hyperbolic range may owe something to that order, and aren't given as values.", "The remaining notes are on the crystal's structure and ground state.", "In its magnetic order, a distortion strains the crystal by up to 0.2%, which is averaged out in the structure that is given."]}, "run_times": {"this_property": ["r²SCAN single point with independent-particle optics (8 atoms, 864 k-points, 127 bands, k·p interpolation between the k-points, spin-polarised): 77 s on 16 vCPUs (Intel Xeon)."]}}